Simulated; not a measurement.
{"property": "adsorption energy", "adsorbate": "MeNH2", "adsorbate_name": "methylamine", "adsorbate_formula": "CH5N", "surface": "Ru(0001), with a full layer of H in fcc hollows", "series": ["Adsorption of ammonia and the methylamines on Ru(0001), with a full layer of H in fcc hollows, changing the number of methyl groups", "Adsorption of ammonia and the primary amines, RNH2, on Ru(0001), with a full layer of H in fcc hollows, changing the group R", "Adsorption of MeNH2 on Ru(0001), changing how the surface is ended"], "definition": "The energy of the slab with one adsorbate, less those of the relaxed clean slab and the free adsorbate, so that a negative one means binding. It has no zero-point, thermal or spin–orbit term.", "method": "Plane-wave PAW DFT, with a dipole correction and Gaussian smearing of 0.2 eV, extrapolated to none. r²SCAN+rVV10 relaxed the slabs at a cutoff of 570 eV with a shifted 2×2 mesh, and their energies are single points with a shifted 3×3 mesh. rev-vdW-DF2, vdW-DF2 and RPBE each relaxed the lowest structure and its references again, with no search of its own (so a looser form may be lower in it) and with the slab scaled to its own lattice, at 510 eV (570 for vdW-DF2). The free adsorbate is in a box, at Γ with 0.01 eV of smearing. The DFT code's cutoffs are the middle of a smooth edge, and its single points have its search for lower electronic states. The slab's runs have no spin.", "slab": "The slab was cut from the bulk crystal, with 4 atomic layers. The lowest 2 are held at the bulk's places. Its cell has 64 Ru and 16 H, and one adsorbate on one side, which is 0.99 per nm².", "search": "The learned potential PET-MAD with D3 and another learned potential proposed poses from 240 starts and 48 further moves. DFT took a few steps in 10 trials, and went on to relax 2. The search was for the whole molecule, and didn't look for its reactions, whose products may lie much lower. Starts were put in contact, so a barrier may lie between the gas and a structure here.", "known_errors": "This sort of face wasn't checked against measurements. On others r²SCAN+rVV10 mostly bound small adsorbates too strongly, with mean errors of 23% for atoms, radicals and CO on bare metals, 31% for other molecules there and 41% on bare conducting compounds. Against the RPA on its own structures, on Cu, Ru, Mo and TiN, r²SCAN+rVV10 bound molecules more strongly by 0.42 eV on average (44%, in 38 cases), and atoms and radicals by 0.45 eV (12%, in 17). rev-vdW-DF2 did so by 21% and 13%. In 70 random cases, two searches that were at least as thorough as this one differed by over 0.05 eV in five (by up to 1.2 eV, or about 50%), and in a sixth only one of them found a minimum with the molecule whole. So a lower structure is missed in a few per cent or more. In 25 cases, 1.3 to 2 times the area moved the energy by 0.02 eV on average (1%), and 0.19 at most. On ten metallic faces two more held layers moved CO's and O's energies by 0.06 eV on average (2%), and by 0.13 at most.", "adsorption_energy_eV": {"r²SCAN+rVV10": -0.61, "rev-vdW-DF2": -0.53, "vdW-DF2": -0.38, "RPBE": -0.01}, "agreement": "The 4 functionals agree on the sign. They span 0.60 eV, or 98% of r²SCAN+rVV10's value.", "in_r²SCAN+rVV10": {"geometry": {"about": "A bond here is a distance within 0.4 Å of the sum of two covalent radii, or 0.3 Å with H.", "binding": "Its N is bonded to 1 Ru of the surface.", "bonds_to_the_surface": {"adsorbate N (which had bonds to 1 C and 2 H) to surface Ru (which had 3 H among its neighbours)": {"ang": [2.39], "bond_index_ICOBI": [0.24]}}, "height_of_its_lowest_N_over_the_outermost_Ru_ang": 2.5, "its_most_changed_bonds_free_and_adsorbed_ang": {"C–N": [[1.462, 1.468]], "C–H": [[1.098, 1.093], [1.09, 1.09], [1.09, 1.09]], "N–H": [[1.012, 1.016], [1.012, 1.016]]}, "angles_free_and_adsorbed_deg": {"at its bonded N": [[106.2, 110.2, 110.2], [107.1, 110.8, 110.8]]}, "largest_move_in_the_slab_but_for_H_ang": {"Ru": 0.12}, "shortest_distance_to_its_periodic_images_ang": 7.89}, "parts_of_the_energy_eV": {"straining_the_slab": 0.24, "straining_the_adsorbate": 0.02, "joining_the_two_in_those_shapes": -0.87}, "rVV10's_term_within_the_whole_eV": -0.28, "bader_charges_e": {"net_on_the_adsorbate's_atoms": 0.16, "at_its_closest_bonds_before_and_after": {"adsorbate N (which had bonds to 1 C and 2 H)": [-1.03, -1.04], "surface Ru (which had 3 H among its neighbours)": [0.21, 0.33]}}, "dipole_of_the_free_adsorbate_debye": 1.31, "work_function_clean_and_covered_eV": [5.08, 4.07], "d_band_centre_of_the_clean_site_from_the_fermi_level_eV": {"Ru": -1.82}, "structure": {"about": "In Å, from the slab's nearest atom, with z along the outward normal.", "cell_ang": [[10.788, 0.0, 0.0], [-5.394, 9.343, 0.0], [0.0, 0.0, 24.0]], "adsorbate": ["C 2.52 1.46 2.33", "N 1.47 0.85 1.51", "H 2.31 1.34 3.40", "H 3.47 1.00 2.09", "H 2.59 2.52 2.09", "H 0.56 1.27 1.71", "H 1.38 -0.14 1.71"], "nearest_atoms_of_the_slab": ["H 0.00 0.00 0.00", "H 3.04 0.04 -0.01", "H 1.56 2.63 0.00", "Ru 1.56 0.91 -0.88", "H -1.11 2.44 0.05", "H 1.55 -2.17 0.05", "H 4.23 2.45 0.03", "H 2.91 4.80 0.04", "H 5.62 0.12 0.04", "Ru 2.91 3.25 -1.00", "Ru 4.27 0.90 -1.01", "Ru -1.16 0.91 -1.00", "Ru 0.20 -1.45 -1.00", "Ru 0.20 3.25 -1.00", "Ru 2.91 -1.45 -1.00", "H -1.14 -2.23 0.04", "H -2.50 0.13 0.03", "H 0.20 4.80 0.03", "H 4.26 -2.22 0.04"]}}, "as_the_other_functionals_relaxed_it": {"rev-vdW-DF2": {"lattice_longer_by_percent": 0.5, "bond_from_its_N_to_Ru_ang": 2.42}, "vdW-DF2": {"lattice_longer_by_percent": 3.6, "binding": "Its N is near enough to the surface's Ru for a long or partial bond.", "distance_from_its_N_to_Ru_ang": 2.61}, "RPBE": {"lattice_longer_by_percent": 1.4, "binding": "No atom of it is within bonding distance of the surface, and it has no ordinary hydrogen bond.", "distance_from_its_N_to_Ru_ang": 4.86}}, "orbital_levels_from_the_vacuum_eV": {"about": "An empty level within 1.2 eV of the vacuum is left out.", "r²SCAN+rVV10": {"free_adsorbate": {"highest_filled": -5.67}}}, "runs_below": "They are those on the slab with its adsorbate, and any that ran out of memory. The references' had like inputs, and are left out with their warnings. The first steps were stopped after six on purpose, which the DFT code can call a failure.", "run_times": ["relaxations with a learned potential, and not DFT (87 atoms): 9 s on one shared H100.", "search for poses with the learned potential PET-MAD-S 1.6.0 and D3 (87 atoms): 516 s on 16 vCPUs (Intel Xeon).", "r²SCAN+rVV10 first steps from several poses in the DFT code, 3 runs (87 atoms): 521 to 1,034 s each on 8 vCPUs (Intel Xeon).", "r²SCAN+rVV10 relaxation (87 atoms): 235 s on 8 vCPUs (AMD EPYC).", "r²SCAN+rVV10 single point (87 atoms): 1,819 s on 8 vCPUs (Intel Xeon).", "rev-vdW-DF2 relaxation (87 atoms): 144 s on 8 vCPUs (Intel Xeon).", "rev-vdW-DF2 single point (87 atoms): 84 s on 8 vCPUs (AMD EPYC).", "vdW-DF2 relaxation (87 atoms): 213 s on 8 vCPUs (AMD EPYC).", "vdW-DF2 single point (87 atoms): 101 s on 8 vCPUs (AMD EPYC).", "RPBE relaxation (87 atoms): 527 s on 8 vCPUs (AMD EPYC).", "RPBE single point (87 atoms): 113 s on 8 vCPUs (AMD EPYC)."]}